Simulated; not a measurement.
{"formula": "NiAuZn", "space_group": "Cm", "property": "orbital make-up of the electronic states", "method": {"name": "r²SCAN, with Löwdin's projections of the states", "program": "our DFT code", "known_error": "In our tests on 61 crystals, our DFT code and VASP agreed within 0.05 eV on a centre and 1 point on a share nine times in ten, but another choice of orbitals often changes a share by 10 to 60% of itself, and typically moves a centre by 0.1 eV, or by 0.3 for an early metal's d and 0.7 for a metal's p."}, "notes": ["Our DFT code projects the states on free atoms' orbitals, made orthogonal by Löwdin's method, and our own script averages over energy, so counts and shares are approximate.", "A shell's centre is the mean energy of the middle 80% of its filled states, over all its element's atoms, and its marks are the means around their 10% and 90% points. Its count includes its share of the bonds, so a formally empty shell has one too.", "In our tests against measurement (in arXiv:1505.05245 and arXiv:2007.11150), r²SCAN put the d states of Zn and Cd 1.6 to 3.2 eV too high.", "Energies are from the Fermi level, and states are counted down to −12 eV, or −17 for Zn 3d. A shell may have gaps between its marks, so its centre is a mean and needn't be a level. Weight in a distant band can pull a mark far out, and the centre too.", "Densities of states are of both spins, and are converged to about 5%, except beside narrow peaks and in dips. Those at the Fermi level are averaged over about 0.1 eV, so beside a steep edge they take in its tail.", "These states are calculated without spin–orbit coupling, which would split Au 5d."], "caution": "Some of these results are doubtful; see the notes after them.", "structure": {"cell": {"a": 8.371, "b": 3.793, "c": 5.416, "beta": 106.01}, "sites": [["Ni", "2a", 0, 0, 0], ["Ni", "2a", 0.3466, 0, 0.6953], ["Au", "2a", 0.0132, 0, 0.527], ["Au", "2a", 0.6775, 0, 0.3105], ["Zn", "2a", 0.3471, 0, 0.1542], ["Zn", "2a", 0.6809, 0, 0.8286]], "relaxed_in": "r²SCAN", "starting_structure": "a calculated one from the Alexandria database"}, "values": {"filled_shells": {"Ni 3d": {"electrons_per_atom": 9.0, "centre_eV": -1.35, "lower_mark_eV": -3.0, "upper_mark_eV": -0.6}, "Au 5d": {"electrons_per_atom": 9.7, "centre_eV": -5.07, "lower_mark_eV": -7.0, "upper_mark_eV": -2.9}, "Zn 3d": {"electrons_per_atom": 10.0, "centre_eV": -7.53, "lower_mark_eV": -8.0, "upper_mark_eV": -6.5}}, "states_at_the_fermi_level_per_eV_per_atom": 0.3, "mean_states_per_eV_per_atom_in_ranges_from_the_fermi_level": {"−1.5 to 0 eV": 1.41, "−0.3 to 0 eV": 0.43, "0 to 0.3 eV": 0.29, "0 to 1.5 eV": 0.33}, "shares_at_the_fermi_level_percent": {"Ni 3d": 50, "Au 5d": 7, "Zn 3d": 1, "the rest": 42}, "states_at_the_fermi_level_per_eV_per_atom_of_its_element": {"Ni 3d": 0.46, "Au 5d": 0.068, "Zn 3d": 0.006}}, "ground_state": {"method": "r²SCAN", "program": "our DFT code", "energy_above_hull_meV_per_atom": 50, "magnetic_order": "none"}, "notes_on_the_results": {"notes": ["Within 1.5 eV of the Fermi level the density of states, per eV and atom and averaged over about 0.1 eV, is highest (2.93) at −0.90 eV. It stays above half of that from −1.13 to −0.63 eV. Within 1.5 eV of the Fermi level it is lowest (0.28) at the upper end of that range.", "The rest of the states lies in shells that aren't named, such as most elements' outer s, or in no orbital, as between the atoms. At the Fermi level it is so large that the named shells are a poor description. Most metals' empty p shells aren't projected on, so their neighbours' counts and shares take in part of that weight."]}, "run_times": {"this_property": ["Our DFT code, r²SCAN single point with density of states (6 atoms, 700 k-points, 4,693-point k-mesh for the density of states): 29 s on 16 vCPUs (AMD EPYC)."]}}